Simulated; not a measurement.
{"formula": "Ca8SnBi5", "space_group": "I-4", "property": "relaxed structure and formation energy", "method": {"name": "r²SCAN+rVV10", "program": "dft"}, "notes": ["A learned potential took the relaxation's first steps, and DFT finished it. No distortion of lower symmetry was looked for, except any that an order of spins or orbitals brings, so the crystal may be unstable against one.", "The values with spin–orbit coupling rest on a further run, with no atom moved and the spins started along c. All the others leave it out.", "The hull is built from a list of measured and predicted phases of these elements, in the same method. Most of those were relaxed by a learned potential and then loosely by DFT, which in a few left the potential's cell as it was.", "Without spin–orbit coupling, which lowers free atoms of Tl, Pb, Bi and Po, the cohesive energy is too high.", "A label such as Ca1 counts that element's sites, in the structure's order.", "The formation energy is relative to fcc Ca, grey Sn and rhombohedral Bi.", "Our list of phases has no other structure of this formula, so none was compared.", "r²SCAN+rVV10 can give a metal moments that are too large, or that the real one lacks, and can choose the wrong order."], "caution": "Some of these results are doubtful; see the notes after them.", "values": {"formation_energy_eV_per_atom": -0.96, "energy_above_hull_meV_per_atom": 45, "cohesive_energy_eV_per_atom": 3.38, "band_gap_eV": 0.0, "states_at_fermi_level_per_eV_per_atom": 0.12, "unenhanced_sommerfeld_coefficient_mJ_per_K2_per_mol_of_atoms": 0.29, "density_g_per_cm3": 5.57, "volume_Å3_per_atom": 31.61, "magnetic_order": "antiferromagnetic", "kind_of_order_is_decided_in_this_method": true, "net_moment_μB_per_formula_unit": 0.0, "formation_energy_with_spin_orbit_eV_per_atom": -0.956, "band_gap_with_spin_orbit_eV": 0.0, "states_at_fermi_level_with_spin_orbit_per_eV_per_atom": 0.49, "dimensions_of_bonding": 3, "is_polar": false, "nearest_neighbours_Å": {"Ca–Bi": 3.2, "Ca–Sn": 3.31}, "neighbours": {"Ca1": "5 Bi at 3.20 to 3.51 Å, 1 Sn at 3.50 Å and 3 Ca (1 at 3.64, 1 at 3.70 and 1 at 3.77 Å)", "Ca2": "5 Bi at 3.20 to 3.43 Å, 1 Sn at 3.31 Å and 3 Ca (1 at 3.55, 1 at 3.64 and 1 at 3.70 Å)", "Sn": "8 Ca (4 at 3.31 and 4 at 3.50 Å)", "Bi1": "8 Ca (4 at 3.20 and 4 at 3.35 Å)", "Bi2": "8 Ca at 3.20 to 3.51 Å"}, "lowest_mixture_of_other_formulas": [{"formula": "Ca3Bi2", "space_group": "Pnma", "share_of_atoms": 0.536, "formation_energy_eV_per_atom": -1.056, "structure_is_from": "our own calculations"}, {"formula": "Ca5Bi4", "space_group": "Cmce", "share_of_atoms": 0.321, "formation_energy_eV_per_atom": -1.022, "structure_is_from": "our own calculations"}, {"formula": "CaSn", "space_group": "Cmcm", "share_of_atoms": 0.143, "formation_energy_eV_per_atom": -0.772, "structure_is_from": "the Materials Project"}], "energy_above_that_mixture_meV_per_atom": 45}, "structure": {"cell": {"a": 9.632, "c": 9.54}, "sites": [["Ca", "8g", 0.0746, 0.181, 0.3086], ["Ca", "8g", 0.0752, 0.3315, 0.9518], ["Sn", "2a", 0, 0, 0], ["Bi", "2c", 0, 0.5, 0.25], ["Bi", "8g", 0.1318, 0.2517, 0.6315]], "relaxed_in": "r²SCAN+rVV10", "before_relaxation": {"source": "a calculated one from the Alexandria database", "space_group": "I-4", "cell": {"a": 9.717, "c": 9.637}, "sites": [["Ca", "8g", 0.0743, 0.1792, 0.3053], ["Ca", "8g", 0.0748, 0.3287, 0.952], ["Sn", "2a", 0, 0, 0], ["Bi", "2c", 0, 0.5, 0.25], ["Bi", "8g", 0.1296, 0.2514, 0.6303]]}}, "notes_on_the_results": {"notes": ["The states at the Fermi level are averaged over about 0.1 eV. Its bands overlap so little that this average may be what gives it most of them, so they and the Sommerfeld coefficient are only rough.", "Any gap is under 0.05 eV, as the valence and conduction bands touch or nearly do.", "With spin–orbit coupling it has no gap, as the valence and conduction bands overlap by at least 0.13 eV. Without it there is none, as they touch.", "Its bands, in r²SCAN+rVV10, touch or overlap only slightly, and that functional can close a real gap.", "Spin–orbit coupling takes its largest spin moment from 0.53 to 0.30 μB."], "on_the_method": {"known_error": "On compounds with a large volume per atom in our tests, it missed measured formation enthalpies by 0.06 eV per atom and volumes by 1.7% on average. Its competing phases and elements may have used any of our builds. Put on one zero, their energies agreed within 0.13 meV per atom in nine of ten, but about one magnetic run in fifty ended in another state."}}, "run_times": {"relaxation_and_ground_state": ["The learned potential PET-MAD, first guess at the structure, which DFT may not use (14 atoms): 10 s on 4 vCPUs (AMD EPYC).", "r²SCAN+rVV10 single point, 3 runs (14 atoms): from 26 s (72 k-points, light settings) to 1.7 min (3×3×3 k-mesh, spin-polarised) on 4 vCPUs (Intel Xeon), summing to 3.3 min.", "r²SCAN+rVV10 single point, 7 runs: from 5 s (14 atoms, 128 k-points, light settings) to 59 s (28 atoms, 64 k-points, spin-polarised, light settings) on 16 vCPUs, summing to 2.6 min.", "r²SCAN+rVV10 relaxation, 4 runs: from 14 s (14 atoms, 96 k-points, 4 steps) to 80 s (28 atoms, 54 k-points, spin-polarised, 5 steps) on 16 vCPUs (AMD EPYC), summing to 2.5 min.", "r²SCAN+rVV10 single point with band energies, 3 runs (28 atoms, 54 k-points, spin-polarised): from 53 s (bands at 15 k-points) to 82 s (bands at 23 k-points) on 16 vCPUs (AMD EPYC), summing to 3.5 min.", "r²SCAN+rVV10 single point with density of states (28 atoms, 3×3×3 k-mesh, 6×6×6 k-mesh for the density of states, spin-polarised): 2.9 min on 16 vCPUs (AMD EPYC).", "r²SCAN+rVV10+SOC single point with density of states (28 atoms, 3×3×3 k-mesh, 6×6×6 k-mesh for the density of states): 25 min on 16 vCPUs (AMD EPYC).", "r²SCAN+rVV10+SOC single point with band energies (28 atoms, 3×3×3 k-mesh, bands at 8 k-points): 83 s on 16 vCPUs (AMD EPYC).", "Together these used 10 vCPU-hours."]}}